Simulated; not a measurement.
{"formula": "Mg8Au2In", "space_group": "C2/m", "property": "Bader charges", "method": {"name": "r²SCAN, with Bader's analysis of the density", "program": "our DFT code", "known_error": "In our tests on over 100 crystals, our DFT code's and VASP's mean charges of an element differed by 0.01 e in the median, and by about 0.3 e at most, in perchlorates, where our DFT code's match a calculation with all the electrons."}, "notes": ["Sites are numbered by element in the order of the structure's list, and are given only where an element's atoms differ by 0.05 e or more.", "A Bader charge is not an oxidation state: in a salt it's usually smaller, and in an alloy it also counts how the atoms share the space.", "Our own script averages the atoms' charges, and gives any maximum of the density on a bond between two like atoms of a non-metal or metalloid to those atoms.", "Electrons between the atoms, as in an electride, count as an atom's unless the density has a maximum there.", "The values leave out spin–orbit coupling."], "structure": {"cell": {"a": 8.091, "b": 12.392, "c": 5.001, "beta": 106.25}, "sites": [["Mg", "4g", 0, 0.2425, 0], ["Mg", "4i", 0.3883, 0, 0.2003], ["Mg", "8j", 0.1969, 0.1265, 0.5858], ["Au", "4h", 0, 0.3126, 0.5], ["In", "2a", 0, 0, 0]], "relaxed_in": "r²SCAN", "starting_structure": "a calculated one from the Alexandria database"}, "values": {"mean_charges_e": {"Mg": 1.32, "Au": -3.87, "In": -2.84}, "charges_of_unlike_sites_e": {"Mg1": 1.42, "Mg2": 1.24, "Mg3": 1.31}, "mean_basin_volumes_Å3": {"Mg": 9.8, "Au": 53.6, "In": 55.3}}, "ground_state": {"method": "r²SCAN", "program": "our DFT code", "energy_above_hull_meV_per_atom": 69, "magnetic_order": "none"}, "run_times": {"this_property": ["Our DFT code, r²SCAN single point with Bader charges (11 atoms, 360 k-points): 24 s on 16 vCPUs (Intel Xeon)."]}}